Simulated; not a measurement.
{"fragment": "MoO(CH2CHCHCH2)", "formula": "MoC4H6O", "face": "Mo(110)", "about": "Part of a network of reactions for the thermal atomic layer deposition of Mo on itself. The slab was cut from the crystal at rev-vdW-DF2's lattice (a = 3.149 Å), and is 6.7 Å thick, with its lowest 50% of atoms held. In rev-vdW-DF2's tests of this slab with Cl, CO and an adatom, a finer k-mesh than the energies' moved an energy of adsorption by up to 0.03 eV (1.5%), a wider cell (where the site was the same) by 0.02 eV (0.8%), and more held layers by 0.02 eV (0.9%), where the percentages are of those energies' mean size. ", "method": "Plane-wave PAW DFT. rev-vdW-DF2 made the structures and vibrations, from starts that learned potentials proposed, and r²SCAN+rVV10, optB88-vdW and RPBE are single points on those structures. optB88-vdW is close kin to rev-vdW-DF2, so their agreement shows little, and RPBE has no dispersion, so it binds large fragments too weakly. A star marks what is adsorbed. Each fragment is alone in its cell on a clean face, where a film that grows is crowded and rough. Energies are electronic, with no zero-point energy unless they say so. The slab is Mo64, with its lowest 32 atoms held, in a cell of 1.12 nm² by 22.5 Å, with a dipole correction. Its k-mesh is 2×2 shifted for structures and 3×3 for energies, which are extrapolated from a Gaussian smearing of 0.2 eV. Each energy had a search for lower electronic states. rev-vdW-DF2's also tested for a magnet, and the other methods have spin only where it found one. Free molecules and solids were relaxed in rev-vdW-DF2 too, in cells and meshes of their own, and each method has one cutoff for them and the slab. Atoms count as bonded within 1.22 times the sum of their covalent radii plus 0.1 Å, and hollows of different stacking aren't told apart. Wavenumbers are with the slab held still, so by the reduced mass the stretch of a bond to one of its atoms is too low, by up to about half where that atom is much the lighter.", "search": "The learned potential PET-MAD relaxed 112 starts, which were made by docking it at random sites. It then tried 96 changes to the lowest. Another learned potential relaxed 144 more starts. DFT relaxed 3 of the proposed structures.", "known_errors": ["Against 9 binding energies of H, O and small molecules on Ru, Rh and Ir, derived from measurements, the mean absolute error was 0.33 eV (29% of the mean size) in rev-vdW-DF2, 0.49 (43%) in r²SCAN+rVV10, 0.33 (29%) in optB88-vdW and 0.29 (25%) in RPBE. In rev-vdW-DF2, all of them were too strong. RPBE's error is mostly that of NH₃ and two alkanes, which it binds too weakly or not at all. In rev-vdW-DF2, 7 differences between them of over 0.2 eV (0.61 on average) were 25% off, and 100% had the right sign. So rev-vdW-DF2 missed our pass mark (0.2 eV and 25%, with differences under 50% off and 85% right in sign). Trends between faces are barely tested. No measured case had a halogen, a precursor or a large ligand, or was on Mo or a compound.", "In all 26 whole reactions that were checked against tabulated enthalpies (of metal halides, carbonyls and RuO₄), all four methods put the way from the gaseous precursor to the film too far uphill, by a mean 1.6 to 1.9 eV a molecule (47% to 57% of the mean size). Their spread doesn't show this error, and how it's shared among the steps is unknown.", "A random 75 early fragments were searched again, about three times as hard and from another seed. In rev-vdW-DF2 that found a state over 0.1 eV lower (3% of a mean formation energy) in 6 of them, by at most 0.8 eV. The larger ones among them had had about 50 to 65 starts on PET-MAD, where later ones have 112."], "first_starts_that_became_something_else_on_PET-MAD": {"MoO(CH2CHCHCH)* + H*": 4, "MoO(CH2CHCCH2)* + H*": 2, "MoHO(CH2CHCCH2)*": 1, "Mo(CH2CHCHCH2)* + O*": 1, "others": 3}, "formation_energy_eV": {"reaction": "Mo(solid) + 4 CH4(g) + H2O(g) → MoO(CH2CHCHCH2)* + 6 H2(g)", "rev-vdW-DF2": 1.12, "r²SCAN+rVV10": 1.27, "optB88-vdW": 1.14, "RPBE": 3.29, "range": "2.17 eV, 127% of their mean size (0.15 eV without RPBE)", "signs": "agree"}, "in_rev-vdW-DF2": {"bonded": "Mo to 4 Mo; C to 3 Mo (×2); H to 1 Mo (×2); C to 1 Mo (×2); O to 3 Mo", "bonds_to_the_slab_Å": {"Mo1–Mo(s)": [2.42, 2.46, 2.8, 3.0], "C2–Mo(s)": [2.35, 2.41, 2.45], "H3–Mo(s)": [2.09], "C5–Mo(s)": [2.17], "C7–Mo(s)": [2.38, 2.47, 2.56], "H8–Mo(s)": [2.04], "C9–Mo(s)": [2.28], "O12–Mo(s)": [2.08, 2.13, 2.32]}, "own_bonds_Å": {"C2–H3": 1.15, "C2–C5": 1.47, "C5–C7": 1.45, "C7–H8": 1.15, "Mo1–C9": 2.29, "C7–C9": 1.49, "Mo1–H11": 1.97, "C9–H11": 1.16, "Mo1–O12": 2.06}, "bader_charge_e": -1.9, "bader_charges_e": {"Mo1": 0.45, "C2": -0.41, "C5": -0.17, "C7": -0.29, "C9": -0.35, "O12": -1.13}, "work_function_eV": {"clean": 4.84, "with_it": 4.01}, "d_band_centre_of_the_bonded_atoms_when_clean_eV": -0.21, "largest_move_of_a_slab_atom_Å": 0.2, "wavenumbers_cm-1": "126 132 171 217 227 260 310 316 334 364 386 468 481 499 534 654 663 714 895 983 1023 1056 1085 1105 1153 1203 1234 1296 1314 1390 2366 2387 2422 2861 2971 3053", "poses_and_their_eV_above_it_on_the_structures_mesh": [["Mo to 4 Mo; C to 3 Mo (×2); H to 1 Mo (×2); C to 1 Mo (×2); O to 3 Mo", 0.0], ["Mo to 4 Mo; C to 3 Mo; H to 1 Mo (×2); C to 2 Mo (×2); C to 1 Mo; O to 3 Mo", 0.21], ["Mo to 4 Mo; C to 3 Mo (×2); H to 1 Mo (×2); C to 1 Mo (×2); O to 1 Mo", 0.41]], "structure_Å": "Mo1 0.00 0.00 1.88; C2 2.26 -5.49 1.82; H3 1.22 -5.93 2.05; H4 3.00 -6.14 2.31; C5 2.41 -4.09 2.26; H6 3.19 -3.82 2.97; C7 1.35 -3.16 1.92; H8 0.30 -3.61 2.03; C9 1.40 -1.75 2.39; H10 2.23 -1.53 3.08; H11 0.42 -1.58 2.98; O12 -0.46 1.96 1.42; Mo(s) -1.02 -1.21 0.05; Mo(s) -1.96 1.39 0.10; Mo(s) 1.80 -1.32 0.19; Mo(s) 0.96 1.25 0.00; Mo(s) 0.79 -6.33 0.04; Mo(s) 2.70 -3.93 0.12; Mo(s) -0.02 3.80 0.09; Mo(s) -0.13 -3.74 0.03"}, "run_times": ["a search for a fragment's poses with the learned potential PET-MAD (76 atoms): 492 s on 16 vCPUs (AMD EPYC).", "relaxations with a learned potential, and not DFT (76 atoms): 23 s on one shared H100.", "rev-vdW-DF2 relaxation of a slab, 4 runs (64 to 76 atoms): 29 to 454 s each on 16 vCPUs (AMD EPYC, Intel Xeon).", "rev-vdW-DF2 single point on a slab, with a search for lower electronic states, 3 runs (64 to 76 atoms): 19 to 254 s each on 16 vCPUs (AMD EPYC).", "r²SCAN+rVV10 single point on a slab, with a search for lower electronic states, 2 runs (64 to 76 atoms): 123 to 134 s each on 16 vCPUs (AMD EPYC).", "optB88-vdW single point on a slab, with a search for lower electronic states, 2 runs (64 to 76 atoms): 37 to 43 s each on 16 vCPUs (AMD EPYC).", "RPBE single point on a slab, with a search for lower electronic states, 2 runs (64 to 76 atoms): 32 to 37 s each on 16 vCPUs (AMD EPYC).", "rev-vdW-DF2 force constants of an adsorbate by finite differences in the DFT code, 2 runs (76 atoms): 510 to 1,244 s each on 16 vCPUs (AMD EPYC, Intel Xeon)."]}